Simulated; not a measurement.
{"formula": "Sc2O2S", "space_group": "P6_3/mmc", "property": "large polarons", "method": {"name": "r²SCAN, by Fröhlich's model and Feynman's solution of it, from the band masses, the Born charges and the vibrations at Γ", "program": "dft", "known_error": "In our tests on six simple semiconductors and halides, the electrons' coupling lay within 20% of the value that follows from measurements in five (listed by Devreese, arXiv:cond-mat/0004497) and was half of it in CuCl (whose measured phonon we took from memory), and holes, edges of d or f bands and compounds of Pb, Bi or Po weren't tested."}, "notes": ["Masses are in electron masses, at the polar phonons' energy from each band edge, and α is the Fröhlich coupling. The model leaves out short-range forces, which can trap a carrier whatever its α.", "The remaining notes are on the crystal's structure and ground state.", "The gap in r²SCAN is typically 20 to 30% too narrow, by our tests."], "structure": {"cell": {"a": 3.528, "c": 12.544}, "sites": [["Sc", "4f", "1/3", "2/3", 0.1066], ["O", "4f", "1/3", "2/3", 0.5652], ["S", "2b", 0, 0, 0.25]], "relaxed_in": "r²SCAN", "starting_structure": "a measured one from the Crystallography Open Database"}, "values": {"electron_frohlich_coupling": 1.44, "electron_polaron_binding_meV": 101, "electron_polaron_mass_m_e": 1.1, "hole_frohlich_coupling": 1.74, "hole_polaron_binding_meV": 123, "hole_polaron_mass_m_e": 1.6, "mean_longitudinal_polar_phonon_meV": 69}, "ground_state": {"method": "r²SCAN", "program": "dft", "energy_above_hull_meV_per_atom": 0, "magnetic_order": "none"}, "notes_on_the_results": {"notes": ["ε∞ is 5.81 and ε₀ is 16.7, and 1/ε∞ − 1/ε₀, as a mean over directions, is 0.112. The longitudinal polar modes that screen most lie between 42 and 77 meV.", "Electrons, at K: the conductivity mass is 0.83, and α uses ⟨√m⟩² = 0.83. Summed over the polar modes, α is 1.44, and with a mean phonon of 69 meV the length √(ħ/2mω) is 8.2 Å. The polaron is bound by 101 meV, and its mass is 1.1.", "Holes, at Γ: the conductivity mass is 1.1, and α uses ⟨√m⟩² = 1.2, over 2 bands. Summed over the polar modes, α is 1.74, and with a mean phonon of 69 meV the length √(ħ/2mω) is 6.8 Å. The polaron is bound by 123 meV, and its mass is 1.6. With the band's anisotropy, the coupling adds to the polaron's mass, to first order, as α = 2.03 would in a round band. The bands' mixing, which is left out, would make the polaron heavier. By direction and band, the masses run from about 0.40 to 6.6 or more, so one mass stands for them only roughly.", "Each band within 0.12 eV of an edge is calculated out to 0.4 Å⁻¹ from it, and interpolated smoothly between the calculated directions. The conductivity mass is from the carriers' mean squared speed in those bands, by Boltzmann's weights. Their kT is set to two fifths of the phonons' energy, so that a parabolic band's current would be carried at that energy.", "For the coupling and the range of masses, a band is taken as a parabola in each direction, which understates α and the polaron's mass where it flattens further out. Where it doesn't reach the phonons' energy, the parabola is fitted where it comes nearest to that, and is rough. In the coupling, a split-off band counts by its Boltzmann factor at 300 K, or is left out if it's over 0.04 eV away and flat in some direction. A polaron's mass is the conductivity mass times the factor that Feynman's whole solution gives for the ellipsoid that best fits its band."]}, "run_times": {"this_property": ["r²SCAN DFPT Γ-point phonons, permittivity and Born charges with their ground state (10 atoms, 98 k-points, 128-point k-mesh for the field's response in a reduced basis): 39 s on 16 vCPUs (AMD EPYC).", "r²SCAN single point with band energies, 3 runs (10 atoms, 98 k-points): from 4 s (bands at 1 k-point) to 7 s (bands at 42 k-points) on 4 vCPUs (Intel Xeon), summing to 18 s.", "Together these used 12 vCPU-minutes."]}}